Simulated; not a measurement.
{"fragment": "AlH2", "formula": "AlH2", "face": "RuAl(100)", "about": "Part of a network of reactions for the thermal atomic layer deposition of RuAl on itself. The slab was cut from the crystal at rev-vdW-DF2's lattice (a = 2.993 Å), and is 8.8 Å thick, with its lowest 57% of atoms held and Al outermost. In rev-vdW-DF2 it had the lowest surface energy of 8 endings of 5 low-index faces that aren't polar, each in its smallest cell, at chemical potentials midway between those of the film's equilibria with its two neighbouring solids. In rev-vdW-DF2's tests of this slab with Cl, CO and an adatom, a finer k-mesh than the energies' moved an energy of adsorption by up to 0.02 eV (0.9%), a wider cell (where the site was the same) by 0.02 eV (0.9%), and more held layers by 0.02 eV (1.2%), where the percentages are of those energies' mean size.", "method": "Plane-wave PAW DFT. rev-vdW-DF2 made the structures and vibrations, from starts that learned potentials proposed, and r²SCAN+rVV10, optB88-vdW and RPBE are single points on those structures. optB88-vdW is close kin to rev-vdW-DF2, so their agreement shows little, and RPBE has no dispersion, so it binds large fragments too weakly. A star marks what is adsorbed. Each fragment is alone in its cell on a clean face, where a film that grows is crowded and rough. Energies are electronic, with no zero-point energy unless they say so. The slab is Al48Ru36, with its lowest 48 atoms held, in a cell of 1.07 nm² by 25 Å, with a dipole correction. Its k-mesh is 2×2 shifted for structures and 3×3 for energies, which are extrapolated from a Gaussian smearing of 0.2 eV. Each energy had a search for lower electronic states. rev-vdW-DF2's also tested for a magnet, and the other methods have spin only where it found one. Free molecules and solids were relaxed in rev-vdW-DF2 too, in cells and meshes of their own, and each method has one cutoff for them and the slab. Atoms count as bonded within 1.22 times the sum of their covalent radii plus 0.1 Å, and hollows of different stacking aren't told apart. Wavenumbers are with the slab held still, so by the reduced mass the stretch of a bond to one of its atoms is too low, by up to about half where that atom is much the lighter.", "search": "The learned potential PET-MAD relaxed 32 starts, which were made by docking it at random sites. It then tried 16 changes to the lowest. Another learned potential relaxed 96 more starts. DFT relaxed 3 of the proposed structures.", "known_errors": ["Against 9 binding energies of H, O and small molecules on Ru, Rh and Ir, derived from measurements, the mean absolute error was 0.33 eV (29% of the mean size) in rev-vdW-DF2, 0.49 (43%) in r²SCAN+rVV10, 0.33 (29%) in optB88-vdW and 0.29 (25%) in RPBE. In rev-vdW-DF2, all of them were too strong. RPBE's error is mostly that of NH₃ and two alkanes, which it binds too weakly or not at all. In rev-vdW-DF2, 7 differences between them of over 0.2 eV (0.61 on average) were 25% off, and 100% had the right sign. So rev-vdW-DF2 missed our pass mark (0.2 eV and 25%, with differences under 50% off and 85% right in sign). Trends between faces are barely tested. No measured case had a halogen, a precursor or a large ligand, or was on Mo or a compound.", "In all 26 whole reactions that were checked against tabulated enthalpies (of metal halides, carbonyls and RuO₄), all four methods put the way from the gaseous precursor to the film too far uphill, by a mean 1.6 to 1.9 eV a molecule (47% to 57% of the mean size). Their spread doesn't show this error, and how it's shared among the steps is unknown.", "A random 75 early fragments were searched again, about three times as hard and from another seed. In rev-vdW-DF2 that found a state over 0.1 eV lower (3% of a mean formation energy) in 6 of them, by at most 0.8 eV. The larger ones among them had had about 50 to 65 starts on PET-MAD, where later ones have 112."], "formation_energy_eV": {"reaction": "Al(solid) + H2(g) → AlH2*", "rev-vdW-DF2": -0.48, "r²SCAN+rVV10": -0.37, "optB88-vdW": -0.59, "RPBE": -0.29, "range": "0.30 eV, 69% of their mean size (0.22 eV without RPBE)", "signs": "agree"}, "in_rev-vdW-DF2": {"bonded": "Al to 4 Al and 1 Ru; H to 1 Al (×2)", "bonds_to_the_slab_Å": {"Al1–Al(s)": [2.73, 2.73, 2.78, 2.78], "Al1–Ru(s)": [3.01], "H2–Al(s)": [1.77], "H3–Al(s)": [1.77]}, "own_bonds_Å": {"Al1–H2": 1.76, "Al1–H3": 1.76}, "bader_charge_e": -0.92, "bader_charges_e": {"Al1": 0.79, "H2": -0.85, "H3": -0.85}, "work_function_eV": {"clean": 3.36, "with_it": 3.92}, "d_band_centre_of_the_bonded_atoms_when_clean_eV": -1.24, "largest_move_of_a_slab_atom_Å": 0.14, "wavenumbers_cm-1": "162 162 218 554 690 1147 1177 1223 1245", "poses_and_their_eV_above_it_on_the_structures_mesh": [["Al to 4 Al and 1 Ru; H to 1 Al (×2)", 0.0], ["Al to 4 Al and 1 Ru; H to 1 Al", 0.45]], "structure_Å": "Al1 0.00 0.00 1.81; H2 -0.37 1.72 1.85; H3 -1.73 -0.32 1.85; Ru(s) 0.00 0.00 -1.19; Al(s) 0.48 -2.10 0.06; Al(s) -0.43 2.10 0.12; Al(s) 2.12 0.36 0.05; Al(s) -2.11 -0.41 0.12"}, "run_times": ["a search for a fragment's poses with the learned potential PET-MAD (87 atoms): 133 s on 16 vCPUs (AMD EPYC).", "relaxations with a learned potential, and not DFT (87 atoms): 11 s on one shared H100.", "rev-vdW-DF2 relaxation of a slab, 4 runs (84 to 87 atoms): 28 to 89 s each on 16 vCPUs (AMD EPYC).", "rev-vdW-DF2 single point on a slab, with a search for lower electronic states, 3 runs (84 to 87 atoms): 19 to 258 s each on 16 vCPUs (AMD EPYC).", "r²SCAN+rVV10 single point on a slab, with a search for lower electronic states, 2 runs (84 to 87 atoms): 89 to 142 s each on 16 vCPUs (AMD EPYC).", "optB88-vdW single point on a slab, with a search for lower electronic states, 2 runs (84 to 87 atoms): 42 to 54 s each on 16 vCPUs (AMD EPYC).", "RPBE single point on a slab, with a search for lower electronic states, 2 runs (84 to 87 atoms): 21 to 36 s each on 16 vCPUs (AMD EPYC).", "rev-vdW-DF2 force constants of an adsorbate by finite differences in the DFT code (87 atoms): 251 s on 16 vCPUs (AMD EPYC)."]}